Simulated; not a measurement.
{"formula": "La4PTe3", "space_group": "R-3m", "property": "electric field gradients and quadrupole couplings", "method": {"name": "r²SCAN+rVV10", "program": "dft", "known_error": "In our tests on 74 crystals, 83 quadrupole couplings of various elements lay typically 10% from the measured ones, and within 25% four times in five, though small ones can be far off."}, "notes": ["The gradients are for atoms at rest. Vzz is the tensor's principal value of largest size. A coupling is the size of eQVzz/h, for the isotope's tabulated quadrupole moment Q (Stone, IAEA, INDC(NDS)-0833, 2021). A site's number counts its element's sites in the structure's order.", "Spin–orbit coupling is left out, which can move the gradients at and beside Te. In our tests it moved some heavy elements' by next to nothing, and Bi's in Bi₂Se₃ by over half."], "caution": "Some of these results are doubtful; see the notes after them.", "structure": {"cell": {"a": 4.431, "c": 45.31}, "sites": [["La", "6c", 0, 0, 0.1245], ["La", "6c", 0, 0, 0.3679], ["P", "3a", 0, 0, 0], ["Te", "3b", 0, 0, 0.5], ["Te", "6c", 0, 0, 0.2528]], "relaxed_in": "r²SCAN+rVV10", "starting_structure": "a calculated one from the Alexandria database"}, "values": {"sites": {"La1": {"Vzz_1e21_V_per_m2": -1.53, "asymmetry": 0.0, "Vzz_axis": "along c", "isotope": "139La", "quadrupole_coupling_size_MHz": 7.64, "highest_NQR_line_MHz": 1.64}, "La2": {"Vzz_1e21_V_per_m2": 1.65, "asymmetry": 0.0, "Vzz_axis": "along c", "isotope": "139La", "quadrupole_coupling_size_MHz": 8.24, "highest_NQR_line_MHz": 1.77}, "P": {"Vzz_1e21_V_per_m2": 0.37, "asymmetry": 0.0}, "Te1": {"Vzz_1e21_V_per_m2": 2.7, "asymmetry": 0.0}, "Te2": {"Vzz_1e21_V_per_m2": 1.05, "asymmetry": 0.0}}}, "ground_state": {"method": "r²SCAN+rVV10", "program": "dft", "energy_above_hull_meV_per_atom": 11, "magnetic_order": "none"}, "notes_on_the_results": {"notes": ["At P, Te1 and Te2, a coarser mesh of k-points may change the gradient by up to a quarter, or by 0.04 × 10²¹ V/m² where it is small."]}, "run_times": {"this_property": ["r²SCAN+rVV10 single point with electric field gradients, 2 runs (8 atoms): 7 s (784 k-points) and 14 s (1,682 k-points) on 16 vCPUs (AMD EPYC)."]}}